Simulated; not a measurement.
{"formula": "UZrN2", "space_group": "R-3m", "property": "band gap", "method": {"name": "HSE06, without phonons or spin–orbit coupling", "program": "dft", "known_error": "In our tests HSE06 left no gap in two magnets that are measured to have one of about 1 eV or more."}, "notes": ["The calculation keeps the crystal's symmetry, so it could miss a gap that needs orbitals or charges to order, or atoms to pair.", "The remaining notes are on the crystal's structure and ground state.", "A partly filled 5f shell has several states in r²SCAN, and a calculation can end in one that is up to 0.1 eV per atom above the lowest, with another gap and another ranking of the magnetic orders. In our tests, r²SCAN's volumes for metals with moments on uranium ran from 4% too small to 7% too large. In our tests against measurement, r²SCAN bound U₂N₃ too strongly, by 0.12 to 0.15 eV per atom, though it had UN's formation energy right.", "DFT can miss strong correlation in the 5f bands of uranium, so the real states at the Fermi level may be quite different.", "r²SCAN can give a metal moments that are too large, or that the real one lacks, and can choose the wrong order."], "caution": "The crystal's structure or ground state is in some doubt; see the notes after the results.", "values": {"band_gap_eV": 0.0}, "structure": {"cell": {"a": 3.292, "c": 17.063}, "sites": [["U", "3a", 0, 0, 0], ["Zr", "3b", 0, 0, 0.5], ["N", "6c", 0, 0, 0.2418]], "relaxed_in": "r²SCAN", "starting_structure": "a calculated one from the Materials Project"}, "ground_state": {"method": "r²SCAN", "program": "dft", "energy_above_hull_meV_per_atom": 0, "band_gap_eV": 0.0, "band_gap_with_spin_orbit_eV": 0.0, "magnetic_order": "ferromagnetic"}, "notes_on_the_results": {"notes": ["Neither spin has a gap at the Fermi level in HSE06.", "The remaining notes are on the crystal's structure and ground state.", "Learned potentials relaxed some other structures of this formula and put them higher, and DFT didn't calculate them, so one may still be lower.", "The ground state's moments on uranium are the spins alone, without the orbital moments that spin–orbit coupling brings. The real moments on uranium, and their order, may be quite different, and in many such metals they vanish."]}, "run_times": {"this_property": ["HSE06 single point with band energies, 2 runs (4 atoms, 256 k-points, bands at 9 k-points, spin-polarised): 69 s to 1.7 min each on 16 vCPUs.", "PBEsol+U single point, 7 runs (4 atoms, 49 k-points, spin-polarised): 2 to 16 s each on 4 vCPUs, summing to 56 s.", "PBEsol+U search for the lowest filling of the orbitals (4 atoms, 49 k-points, spin-polarised, light settings): 15 s on 4 vCPUs (Intel Xeon 6975P-C).", "HSE06 single point with band energies, with its SCF unconverged, 4 runs (4 atoms, 256 k-points, bands at 9 k-points, spin-polarised): 19 to 36 s each on 16 vCPUs, summing to 1.9 min.", "Together these used 82 vCPU-minutes."]}}